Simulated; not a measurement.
{"formula": "KNbO3", "space_group": "P4mm", "property": "Pockels effect", "method": {"name": "r²SCAN perturbation theory for χ⁽²⁾, the Raman tensors, the Born charges and the vibrations at Γ, in a clamped cell at 0 K and at low optical frequency", "program": "The DFT code, with our own scripts for combining those by Veithen, Gonze and Ghosez's formula", "known_error": "In our tests of χ⁽²⁾, from which the electrons' part follows, on 17 crystals with gaps over 1.5 eV in r²SCAN, a main entry was typically 15% from the one measured with infrared light and at worst 3 times it, in NaNO₂, and small entries were far rougher."}, "notes": ["The electrons' response keeps r²SCAN's own gap, which is about 2.0 eV on its k-mesh, though a mesh can miss the band edges. The electrons' part of r doesn't rest on the vibrations, and is given for its own best directions.", "The remaining notes are on the crystal's structure and ground state.", "The gap in r²SCAN is typically 20 to 30% too narrow, by our tests."], "values": {"largest_r_pm_per_V": null, "largest_n3r_pm_per_V": null, "largest_n3r_over_the_permittivity_along_the_field_pm_per_V": null, "largest_electrons_part_pm_per_V": 3.18, "refractive_indices_for_light_polarised": {"across c": 2.324, "along c": 2.103}}, "measured": ["Measured on KNbO3 (perovskite, Amm2): refractive index 2.33 (single crystal, at 514 nm, in the basal plane, 298 K).", "Measured on KNbO3 (Amm2): refractive index 2.17 (single crystal, along c, n3).", "Measured on KNbO3 (Amm2): refractive index 2.17 (single crystal, at 633 nm, along c)."], "structure": {"cell": {"a": 3.975, "c": 4.107}, "sites": [["K", "1a", 0, 0, 0], ["Nb", "1b", 0.5, 0.5, 0.4829], ["O", "1b", 0.5, 0.5, 0.0337], ["O", "2c", 0.5, 0, 0.5269]], "relaxed_in": "r²SCAN", "starting_structure": "a calculated one from the Materials Project"}, "ground_state": {"method": "r²SCAN", "program": "dft", "energy_above_hull_meV_per_atom": 0, "magnetic_order": "none"}, "notes_on_the_results": {"notes": ["No r is given. A vibration at Γ is imaginary, at 124i cm⁻¹, so in r²SCAN the crystal would distort, unless zero-point motion or heat holds it. The ions' response is given only at a minimum. That vibration's kinetic energy is 63% O and 36% Nb. Moving the atoms along the vibration at 124i cm⁻¹ would lower the space group to Cm or Pm, or further, depending on how its components are combined."]}, "run_times": {"this_property": ["r²SCAN DFPT Raman tensors and χ⁽²⁾ with their ground state (5 atoms, 6×6×6 k-mesh, 9×9×9 k-mesh for the density and further k-points of its own for the field's response): 49 s on 16 vCPUs (Intel Xeon).", "r²SCAN DFPT Γ-point phonons, permittivity and Born charges with their ground state (5 atoms, 250 k-points, further k-points of its own for the field's response): 38 s on 4 vCPUs (Intel Xeon).", "Together these used 16 vCPU-minutes."]}}